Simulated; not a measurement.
{"formula": "La5AgSe8", "space_group": "I-4", "property": "refractive index and optical absorption", "method": {"name": "r²SCAN+rVV10 by independent particles, moved to HSE06's gap, without excitons, local fields, phonons or spin–orbit coupling", "program": "dft", "known_error": "In our tests on 54 crystals with direct gaps over 1.2 eV, it missed the refractive index measured below the gap by 3% on average, while Abbe numbers were about a quarter too high, and absorption near the edge was often only half the measured."}, "notes": ["r²SCAN+rVV10 misplaces the f levels of La, so the transitions from or to them are unreliable.", "The onsets share the error of HSE06's gap. In our tests on 80 compounds of Cu or Ag, HSE06 missed the measured gap by 0.35 eV on average, and was usually too narrow.", "The remaining notes are on the crystal's structure and ground state.", "r²SCAN+rVV10 puts Cu's and Ag's filled d levels too high, so such a compound's gap is typically 0.6 to 1.1 eV too narrow, and can close."], "values": {"refractive_index_at_long_wavelengths": 2.87, "electronic_permittivity": 8.21, "refractive_index_at_589_nm": 3.21, "refractive_index_at_589_nm_by_polarisation": {"across c": 3.23, "along c": 3.17}, "birefringence_at_long_wavelengths": 0.018, "birefringence_at_589_nm": 0.053, "abbe_number": null, "onset_of_direct_absorption_at_1_per_μm_eV": 2.5, "onset_above_band_gap_eV": 0.35, "onset_of_direct_absorption_at_10_per_μm_eV": 2.7, "direct_absorption_at_589_nm_per_μm": 0, "efficiency_of_an_ideal_solar_cell_0.5_μm_thick_by_direct_absorption_percent": 11.9}, "structure": {"cell": {"a": 8.982, "c": 9.111}, "sites": [["Ag", "2a", 0, 0, 0], ["La", "2c", 0, 0.5, 0.25], ["La", "8g", 0.1303, 0.251, 0.6317], ["Se", "8g", 0.0684, 0.3176, 0.955], ["Se", "8g", 0.0777, 0.1806, 0.3138]], "relaxed_in": "r²SCAN+rVV10", "starting_structure": "a calculated one from the Materials Project"}, "ground_state": {"method": "r²SCAN+rVV10", "program": "dft", "energy_above_hull_meV_per_atom": 16, "magnetic_order": "none"}, "notes_on_the_results": {"notes": ["Every transition is moved up by 0.39 eV, which makes the least direct gap 2.33 eV, as in HSE06. The band gap in HSE06 is 2.15 eV, and without phonons nothing is absorbed between the two.", "The transition across r²SCAN+rVV10's least direct gap, at Γ, is weak: its Kane energy 2|p|²/m is 0.64 eV, as a mean over polarisations (0.96 across c and 0.00 along c). That is summed over the 2 transitions within about 0.03 eV of the lowest. The first transition at that point whose mean Kane energy is 1 eV or more lies 0.54 eV higher.", "Some polarisation reaches 1 per μm at 2.42 eV, and at 2.53 eV all of them do, a spread of 0.11 eV. By axis, it is first reached at 2.42 eV across c and 2.53 eV along c.", "Up to 9 eV, the mean ε₂, smoothed, has a peak of 11 at 4.7 eV.", "The mean index rises by 0.4874 from 656 to 486 nm, for an Abbe number of 4.5, which doesn't count, since the crystal absorbs at or near those wavelengths.", "Sunlight (AM1.5G) offers 11.6 mA/cm² above the band gap of 2.15 eV, of which a film 500 nm thick on a mirror, with no reflection at its front, absorbs 7.1 by direct transitions. With only the radiative loss of a perfect absorber with that gap, a film's efficiency would be 11.9%."]}, "run_times": {"this_property": ["HSE06 single point with band energies (14 atoms, 3×3×3 k-mesh, bands at 4 k-points): 66 s on 16 vCPUs (AMD EPYC).", "r²SCAN+rVV10 single point with independent-particle optics, 2 runs (14 atoms, 4×4×4 k-mesh): 58 s (1 k-point for the optics, 86 empty bands) and 16 min (127 empty bands) on 4 vCPUs (AMD EPYC).", "Together these used 84 vCPU-minutes."]}}